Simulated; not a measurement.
{"formula": "Ca2H3Cl", "space_group": "P-3m1", "property": "refractive index and optical absorption", "method": {"name": "r²SCAN by independent particles, moved to HSE06's gap, without excitons, local fields, phonons or spin–orbit coupling", "program": "dft", "known_error": "In our tests on 54 crystals with direct gaps over 1.2 eV, it missed the refractive index measured below the gap by 3% on average, while Abbe numbers were about a quarter too high, and absorption near the edge was often only half the measured."}, "notes": ["The onsets share the error of HSE06's gap. In our tests on 150 semiconductors to which it gave 1 to 4 eV, HSE06 missed the measured gap by 0.3 eV on average, and was up to about 1 eV too narrow in ionic ones.", "The remaining notes are on the crystal's structure and ground state.", "The gap in r²SCAN is typically 20 to 30% too narrow, by our tests."], "structure": {"cell": {"a": 3.84, "c": 6.563}, "sites": [["Ca", "2d", "1/3", "2/3", 0.1948], ["H", "1a", 0, 0, 0], ["H", "2d", "1/3", "2/3", 0.8444], ["Cl", "1b", 0, 0, 0.5]], "relaxed_in": "r²SCAN", "starting_structure": "a calculated one, made by putting other elements into a structure from the Materials Project or the Crystallography Open Database and relaxing it with the learned potential PET-OMat"}, "values": {"refractive_index_at_long_wavelengths": 2.03, "electronic_permittivity": 4.11, "refractive_index_at_589_nm": 2.14, "refractive_index_at_589_nm_by_polarisation": {"across c": 2.2, "along c": 2.02}, "birefringence_at_long_wavelengths": 0.118, "birefringence_at_589_nm": 0.18, "abbe_number": null, "onset_of_direct_absorption_at_1_per_μm_eV": 2.89, "onset_above_band_gap_eV": 0.33, "onset_of_direct_absorption_at_10_per_μm_eV": 3.21, "direct_absorption_at_589_nm_per_μm": 0, "efficiency_of_an_ideal_solar_cell_0.5_μm_thick_by_direct_absorption_percent": 5.8}, "ground_state": {"method": "r²SCAN", "program": "dft", "energy_above_hull_meV_per_atom": 19, "magnetic_order": "none"}, "notes_on_the_results": {"notes": ["Every transition is moved up by 0.38 eV, which makes the least direct gap 2.71 eV, as in HSE06. The band gap in HSE06 is 2.56 eV, and without phonons nothing is absorbed between the two.", "The transition across r²SCAN's least direct gap, at A, is weak: its Kane energy 2|p|²/m is 0.73 eV, as a mean over polarisations (0.00 across c and 2.2 along c). The first transition at that point whose mean Kane energy is 1 eV or more lies 0.20 eV higher.", "Some polarisation reaches 1 per μm at 2.79 eV, and at 2.90 eV all of them do, a spread of 0.11 eV. By axis, it is first reached at 2.90 eV across c and 2.79 eV along c.", "Up to 10 eV, the mean ε₂, smoothed by 0.1 eV, has peaks of 5.3 at 6.6 eV and 4.2 at 9.7 eV.", "The mean index rises by 0.1177 from 656 to 486 nm, for an Abbe number of 9.7, which doesn't count, since the crystal absorbs at or near those wavelengths.", "Sunlight (AM1.5G) offers 5.5 mA/cm² above the band gap of 2.56 eV, of which a film 500 nm thick on a mirror, with no reflection at its front, absorbs 2.8 by direct transitions. With only the radiative loss of a perfect absorber with that gap, a film's efficiency would be 5.8%."]}, "run_times": {"this_property": ["HSE06 single point (6 atoms, 144 k-points): 4 s on 16 vCPUs (AMD EPYC).", "r²SCAN single point with independent-particle optics (6 atoms, 243 k-points, 44 bands, k·p interpolation between the k-points): 19 s on 4 vCPUs (Intel Xeon).", "r²SCAN single point with independent-particle optics (6 atoms, 243 k-points, 1 k-point for the optics, 20 empty bands): 6 s on 4 vCPUs (Intel Xeon).", "Together these used 2.7 vCPU-minutes."]}}